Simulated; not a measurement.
{"formula": "BiIn3S4", "space_group": "Cc", "property": "point defect", "of": {"defect": "S on Bi's site"}, "method": {"name": "HSE06 supercell at one k-point, with the atoms held where r²SCAN+rVV10 left them after a search in PBEsol, and corrected for its size", "program": "VASP 6.6.1, with our DFT code for the band gap and the permittivities, and pydefect 0.10.1 for the correction", "known_error": "This sort of defect wasn't checked systematically, but donors' levels deeper than 0.1 eV were 0.3 eV from measured ones on average, and anion vacancies' 0.5 eV."}, "notes": ["Charges from +1 to −1 were calculated, in a supercell of 48 atoms whose images lie 10.4 Å apart. There, at one mean-value k-point, away from Γ, VASP relaxed eleven defect structures with PBEsol, and then, with r²SCAN+rVV10, the best at each charge that the defect held. A relaxation stops, often at its first step in the second functional, once it is predicted to gain under 4 meV more in the first or 8 meV in the second, and that gain is counted. One that runs out of steps may have up to 50 meV left. The size correction (after Kumagai and Oba) uses a static permittivity of 15 to 21 by axis.", "Only the nearest neighbours are listed, so longer bonds may be left out.", "The remaining notes are on the crystal's structure and ground state.", "With spin–orbit coupling a gap in r²SCAN+rVV10 is usually too narrow, so it needn't be nearer the real one than the gap without."], "caution": "The crystal's structure or ground state is in some doubt; see the notes after the results.", "structure": {"cell": {"a": 13.401, "b": 7.148, "c": 8.696, "beta": 102.54}, "sites": [["Bi", "4a", 0, 0.0901, 0], ["In", "4a", 0.0297, 0.3911, 0.7802], ["In", "4a", 0.278, 0.0822, 0.6333], ["In", "4a", 0.3022, 0.3843, 0.287], ["S", "4a", 0.1734, 0.3974, 0.6315], ["S", "4a", 0.1995, 0.0974, 0.3321], ["S", "4a", 0.3701, 0.2204, 0.0705], ["S", "4a", 0.453, 0.2276, 0.7365]], "relaxed_in": "r²SCAN+rVV10", "starting_structure": "a calculated one from the Alexandria database"}, "values": {"host_band_gap_eV": 1.2, "stable_charges": [1, -1], "transition_levels": [{"charges": "+1/-1", "above_valence_band_eV": 0.98, "below_conduction_band_eV": 0.23}]}, "ground_state": {"method": "r²SCAN+rVV10", "program": "our DFT code", "energy_above_hull_meV_per_atom": 118, "magnetic_order": "none"}, "notes_on_the_results": {"notes": ["VASP then ran HSE06 on three of the defect's structures and on the perfect cell, with the atoms held. Those are the states that were stable in r²SCAN or might become so, and the hybrid hasn't tested any other charge. The valence-band top is the perfect cell's highest level, moved by r²SCAN's step from its k-point to the true top, and the gap of 1.2 eV is HSE06's by our DFT code. These values leave out spin–orbit coupling, which narrows the ground state's gap by 0.13 eV.", "As the Fermi level rises through the gap, the defect's charge goes from +1 to −1. (+1/−1) lies 0.98 eV above the valence-band top and 0.23 eV below the conduction-band bottom. It takes more than one electron at once (negative U), and there the charge 0 lies 0.21 eV higher by a hydrogen-like estimate.", "Counting from the valence-band top, the study from r²SCAN+rVV10's energies, in the same gap, has (+1/−1) at 0.98 eV.", "At a charge of +1, it has 1 S at 2.07 Å and 2 In at 2.66 Å, where Bi had 1 S at 2.62 Å and 2 In at 2.89 to 2.96 Å, and lies 0.7 Å off the site. At a charge of −1, it has 2 In at 2.42 Å, where Bi had 1 S at 2.62 Å and 2 In at 2.89 to 2.96 Å (of which 1 S is now 3.26 Å away), and lies 0.8 Å off the site.", "The remaining notes are on the crystal's structure and ground state.", "Spin–orbit coupling narrows the gap in r²SCAN+rVV10 little, if at all. In our tests on such compounds of Pb, Bi or Po, that gap was typically 20 to 30% narrower than HSE06's, which may itself be too wide."]}, "run_times": {"this_property": ["Our DFT code, r²SCAN single point, 2 runs (16 atoms): 21 s (30 k-points) and 37 s (120 k-points) on 4 vCPUs (Intel Xeon).", "Our DFT code, r²SCAN single point with band energies, 3 runs (16 atoms): from 15 s (48 k-points, bands at 4 k-points) to 47 s (72 k-points, bands at 22 k-points) on 4 vCPUs, summing to 1.8 min.", "Our DFT code, HSE06 single point with band energies (16 atoms, 36 k-points, bands at 1 k-point): 1.9 min on 16 vCPUs (AMD EPYC).", "Our DFT code, r²SCAN DFPT Γ-point phonons, permittivity and Born charges with their ground state (16 atoms, 72 k-points, 180-point k-mesh for the density and further k-points of its own for the field's response): 5.4 min on 16 vCPUs (Intel Xeon).", "pydefect, finite-size charge corrections, 12 runs: 2 to 3 s each on 4 vCPUs, summing to 27 s.", "Its runs, timed or not, include those on the perfect crystal, and the semilocal search for the defect's structures."]}}